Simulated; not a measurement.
{"formula": "ZnAlSbTe", "space_group": "R3m", "property": "point defect", "of": {"defect": "Te on Sb's site"}, "method": {"name": "r²SCAN+rVV10 supercell at one k-point, searched from several starting structures in PBEsol, corrected for its size, and set against HSE06's band edges", "program": "VASP 6.6.1, with our DFT code for the band edges and the permittivity, and pydefect 0.10.1 for the correction", "known_error": "This sort of defect wasn't checked systematically, but donors' levels deeper than 0.1 eV were 0.4 eV from measured ones on average, and anion vacancies' 0.6 eV; formation energies were 0.5 eV off for Schottky and Frenkel pairs, nearly all in halides, and a like calculation of neutral oxygen vacancies was 0.8 eV off."}, "notes": ["Charges from +1 to −1 were calculated, in a supercell of 48 atoms whose images lie 11.5 Å apart. There, at one mean-value k-point, away from Γ, VASP relaxed twelve defect structures with PBEsol, and then, with r²SCAN+rVV10, the best at each charge that the defect held. A relaxation stops, often at its first step in the second functional, once it is predicted to gain under 4 meV more in the first or 8 meV in the second, and that gain is counted. One that runs out of steps may have up to 50 meV left. The size correction (after Kumagai and Oba) uses a static permittivity of 11.0 to 11.2 by axis.", "Only the nearest neighbours are listed, so longer bonds may be left out.", "The remaining notes are on the crystal's structure and ground state.", "The gap in r²SCAN+rVV10 is typically 20 to 30% too narrow, by our tests.", "With spin–orbit coupling a gap in r²SCAN+rVV10 is usually too narrow, so it needn't be nearer the real one than the gap without."], "structure": {"cell": {"a": 4.33, "c": 21.197}, "sites": [["Zn", "3a", 0, 0, 0], ["Al", "3a", 0, 0, 0.4969], ["Sb", "3a", 0, 0, 0.1229], ["Te", "3a", 0, 0, 0.6225]], "relaxed_in": "r²SCAN+rVV10", "starting_structure": "a calculated one from the Alexandria database"}, "values": {"host_band_gap_eV": 2.05, "stable_charges": [1, -1], "transition_levels": [{"charges": "+1/-1", "above_valence_band_eV": 1.75, "below_conduction_band_eV": 0.3}], "formation_energy_with_fermi_level_at_valence_band_top_eV": {"+1": -0.5, "0": 1.53, "-1": 2.99}, "formation_energy_with_fermi_level_in_mid_gap_eV": 0.53, "growth_for_these_energies": {"favours_the_defect": "most", "chemical_potentials_from_elements_at_0_K_eV": {"Te": -0.93, "Sb": -0.47}, "in_equilibrium_with": ["the phases into which the crystal would decompose, in its place", "elemental Al", "solid AlSb from the Materials Project", "solid ZnTe from the Materials Project", "solid ZnAl₂Te₄ from the Materials Project"]}, "opposite_growth": {"chemical_potentials_from_elements_at_0_K_eV": {"Te": -1.02, "Sb": -0.06}, "in_equilibrium_with": ["the phases into which the crystal would decompose, in its place", "solid ZnTe from the Materials Project", "solid ZnSb from the Materials Project"], "adds_to_formation_energy_eV": 0.5}, "capture_of_a_carrier": {"charge_before": -1, "captures": "hole", "zero_phonon_line_eV": 1.46, "relaxation_energy_eV": 0.28, "mean_phonon_energy_meV": 18, "huang_rhys_factor": 15.2, "classical_barrier_to_nonradiative_capture_eV": 1.26, "emission_peak_if_radiative_eV": 1.19, "emission_width_at_300_K_eV": 0.29}}, "ground_state": {"method": "r²SCAN+rVV10", "program": "our DFT code", "energy_above_hull_meV_per_atom": 9, "magnetic_order": "none"}, "notes_on_the_results": {"notes": ["Aligned by the mean electrostatic potential, HSE06's valence-band top lies 0.22 eV below r²SCAN+rVV10's, and its conduction-band bottom 0.21 eV above r²SCAN+rVV10's, whose gap is 1.62 eV with the supercell's settings. These values leave out spin–orbit coupling, which narrows the ground state's gap by 0.22 eV. Unless it is said below, a deep level stays put while those edges move, so its depth changes by that edge's shift.", "The level (+1/−1) takes more than one electron at once (negative U), and there the charge 0 lies 0.28 eV higher.", "At a charge of +1, it has 1 Zn at 2.72 Å and 3 Al at 2.73 Å, where Sb had 1 Zn at 2.60 Å and 3 Al at 2.64 Å. At a charge of −1, it has 3 Al at 2.68 Å, where Sb had 1 Zn at 2.60 Å and 3 Al at 2.64 Å (of which 1 Zn is now 4.62 Å away), and one Zn atom has moved 2.1 Å away from the defect's site.", "These energies put the crystal 9 meV per atom above its competing phases of other formulas, which is within the functional's error, so it is taken as level with them, which narrows the chemical potentials' range or fixes them.", "At a charge of −1 the defect can capture a hole from the valence-band top, which frees 1.46 eV. The atoms then move, by 4.9 amu^½ Å in mass-weighted distance, and give 0.28 eV to phonons, so the emission peaks at 1.19 eV. Of that relaxation, 0.02 eV is the correction for the cell's size, mostly for the ions' polarisation beyond it. The motion and its forces are only those within the cell. By the forces that set off that motion, the phonons' mean energy is 18 meV, and so the Huang–Rhys factor is 15. That makes the band 0.17 eV wide at half its height in the cold, and 0.29 eV at 300 K. The two states' parabolas cross 1.3 eV up, which is the classical barrier to capture without light. Any error in HSE06's gap passes into these energies. This capture is at the level (0/−1), 1.46 eV above the valence-band top and 0.59 eV below the conduction-band bottom. That isn't among the levels above, since the state at a charge of 0 misses being stable by 0.28 eV where it comes nearest. In that state, with one unpaired electron and 43% of the atoms' spin on one Zn, it has 3 Al at 2.68 Å, where Sb had 1 Zn at 2.60 Å and 3 Al at 2.64 Å (of which 1 Zn is now 4.20 Å away), and one Zn atom has moved 1.7 Å away from the defect's site. Stiff modes rule the phonons' mean energy, so the Huang–Rhys factor is a lower bound. In our tests in GaN, this method's emission peaks were 0.15 to 0.9 eV too low.", "With the Fermi level less than 0.50 eV above the valence-band top its energy is below zero, so it would form until it had pushed the Fermi level back."]}, "run_times": {"this_property": ["Our DFT code, r²SCAN single point, 2 runs (4 atoms): 4 s (108 k-points) and 7 s (392 k-points) on 4 vCPUs (Intel Xeon 6975P-C).", "Our DFT code, r²SCAN single point with band energies, 3 runs (4 atoms): from 6 s (196 k-points, bands at 4 k-points) to 7 s (108 k-points, bands at 9 k-points) on 4 vCPUs, summing to 20 s.", "Our DFT code, HSE06 single point (4 atoms, 108 k-points): 27 s on 16 vCPUs (AMD EPYC).", "Our DFT code, r²SCAN DFPT Γ-point phonons, permittivity and Born charges with their ground state (4 atoms, 196 k-points, further k-points of its own for the field's response): 30 s on 16 vCPUs (AMD EPYC).", "pydefect, finite-size charge corrections, 12 runs: 2 to 3 s each on 4 vCPUs (AMD EPYC), summing to 27 s.", "Its runs, timed or not, include those on the perfect crystal, and any on an element, but not those behind its hull of competing phases."]}}